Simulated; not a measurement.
{"formula": "RbPbSb", "space_group": "Pnma", "property": "Mössbauer parameters", "of": {"nucleus": "121Sb"}, "method": {"name": "r²SCAN+rVV10", "program": "dft", "known_error": "In our tests its isomer shifts missed 16 measured ones by 0.5 mm/s on average, and its quadrupole couplings missed 83 measured ones of various elements, three of them Sb's, by 10% in the median."}, "notes": ["The parameters are for atoms at rest. Velocities are for the γ ray of 37.13 keV. The coupling is eQVzz, for the ground level's tabulated quadrupole moment Q of −543 mb (Stone, IAEA, INDC(NDS)-0833, 2021).", "The isomer shift is against InSb, from the density at the nucleus by a straight line that is fitted to the measured shifts of 16 sites. In our tests that line put InSb itself at +0.47 mm/s, and not at zero. How well it ranks similar crystals hasn't been tested.", "Spin–orbit coupling is left out, which can move the gradients at and beside Pb and Sb. In our tests it moved some heavy elements' by next to nothing, and Bi's in Bi₂Se₃ by over half.", "The remaining notes are on the crystal's structure and ground state.", "The ground state's two gaps alone don't show whether spin–orbit coupling has inverted the bands.", "Without spin–orbit coupling, the gap in r²SCAN+rVV10 of a compound of Pb, Bi or Po can be far wider than the real one, as it is in PbTe and Bi₂Te₃.", "With spin–orbit coupling a gap in r²SCAN+rVV10 is usually too narrow, unless the bands are inverted, so it needn't be nearer the real one than the gap without."], "structure": {"cell": {"a": 8.597, "b": 4.786, "c": 11.212}, "sites": [["Rb", "4c", 0.0197, 0.25, 0.1871], ["Pb", "4c", 0.148, 0.25, 0.5713], ["Sb", "4c", 0.2904, 0.25, 0.9068]], "relaxed_in": "r²SCAN+rVV10", "starting_structure": "a calculated one from the Alexandria database"}, "values": {"sites": {"Sb": {"isomer_shift_mm_per_s": -0.54, "quadrupole_coupling_mm_per_s": 6.19, "Vzz_1e21_V_per_m2": -14.1, "asymmetry": 0.39, "Vzz_axis": "at 69° to its shortest bond (to Pb)"}}}, "ground_state": {"method": "r²SCAN+rVV10", "program": "dft", "energy_above_hull_meV_per_atom": 0, "magnetic_order": "none"}, "notes_on_the_results": {"notes": ["By Löwdin's projections, Sb's valence shell holds 1.71 s and 3.81 p electrons, of which the p orbital along the axis of Vzz holds 1.41 electrons, and the two across it 1.20 each on average. These counts move charge from anions to cations, so they compare only between sites with like neighbours, and to about 0.03 electron. In our tests such counts followed large changes of a gradient, but not always those of about 10%. In a few test crystals an s electron was worth about −19 mm/s of shift, and a p electron +1."]}, "run_times": {"this_property": ["r²SCAN+rVV10 single point with electric field gradients (12 atoms, 96 k-points): 60 s on 4 vCPUs (Intel Xeon).", "r²SCAN+rVV10 single point (12 atoms, 96 k-points): 78 s on 4 vCPUs (Intel Xeon).", "Together these used 9.2 vCPU-minutes."]}}